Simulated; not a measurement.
{"material": "amorphous SiO₂/largely crystalline HfO₂ with an oxide layer of 75% Ge and 25% Gd", "family": "dipole layers between amorphous silica and largely crystalline hafnia", "design": {"dopant": "Gd", "codopant": "Ge", "share": 75}, "added_cations_1e14_per_cm2": {"Gd": 1.81, "Ge": 5.44}, "method": "Learned potentials made this structure. NEP89 quenched the two films, and PET-MAD relaxed them, and then, with every mass set to 25 u, melted the middle of the stack at 5000 K, held it at 3200 K for 4.5 ps, cooled it to 1400 K in 9 ps and then to 100 K, and relaxed it. r²SCAN in VASP at 420 eV (PAW, Γ point, dipole correction) then relaxed it for up to 12 steps, towards 0.12 eV/Å. Atoms tagged 0 stayed where the potentials put them, and those tagged 2 moved as one body. A threshold shift is the vacuum step of a blank, which is the same stack with a layer of HfO₂, less this stack's. The learned potential is poor for open 4f shells, so it melted Y in place of Gd, and only the DFT relaxation tells the two apart. There Gd is trivalent, with its 4f electrons held in the core, so their levels are left out of the gap. Our DFT code has no PAW file of Eu, Gd or Yb with 4f in the core, so VASP calculated these cells. The undoped ones are our DFT code's.", "check_against_measurements": "This method missed its check: for six elements, differences between mean shifts were 0.32 V off, where 0.25 was allowed and predicting no change gives 0.44. That supports a large change's direction, and not its size. The other quantities are unchecked. Measured with Gd alone, in other stacks: about −0.35 V from a cap of unknown dose, though +0.11 V without the gate's silicon overlayer (Caraveo-Frescas et al., Applied Physics Letters, 2012). No measured shift was compared for Ge.", "limits": "There is no silicon channel, gate metal or fixed charge, and the layer was put at the interface by hand. The potentials have no explicit long-range electrostatics. PET-MAD's energies favour large dipoles more than r²SCAN's do, so it probably exaggerates differences between layers. The slab's free faces can set its gap. The melt's height is fixed by an assumed volume for each oxide, which the added thickness mostly repeats.", "note": "This is one small glass. Its step scatters from glass to glass by 0.6 to 1.2 V, depending on the layer, so only the mean of many is a prediction. A state's shares are of its weight inside VASP's PAW spheres, and another division would give other shares.", "zero_of_the_shifts": "The blank only adds HfO₂ to HfO₂, which should shift nothing, yet its vacuum step lies 0.26 ± 0.05 V from that of the stack with no layer, for an unknown cause. So the zero of these shifts is unsure by about that much, and those from the blank were mostly more negative than the measured ones. This layer's mean shift is negative from the blank and positive from the stack with no layer, so the calculation doesn't show which way it moves a threshold.", "threshold_shift_of_all_cells_V": {"mean": -0.176, "standard_error": 0.08, "cells": 125, "mean_from_the_stack_with_no_layer": 0.092}, "r2SCAN": {"vacuum_step_hafnia_less_silica_eV": -2.894, "slab_gap_eV": 2.944, "highest_filled_state_shares": {"O": 0.96, "Si": 0.04, "Hf": 0.0, "Ge": 0.0, "Gd": 0.0}, "lowest_empty_state_shares": {"O": 0.45, "Si": 0.02, "Hf": 0.13, "Ge": 0.38, "Gd": 0.02}, "threshold_shift_V": 2.147, "largest_force_left_eV_per_angstrom": 0.283, "dopants": {"Gd": {"effective_coordination_number": 4.36, "oxygen_bond_angstrom": 2.237, "share_of_its_oxygens_on_Si": 0.4, "share_of_its_oxygens_on_Hf": 0.6}, "Ge": {"effective_coordination_number": 4.39, "oxygen_bond_angstrom": 1.8, "share_of_its_oxygens_on_Si": 0.25, "share_of_its_oxygens_on_Hf": 0.67}}, "Si_O_Si_bridges": 43, "oxygens_on_one_Si": 11, "O_O_bonds": 0}, "structure_from_the_learned_potentials": {"cell_angstrom": [10.5, 10.5, 29.0], "elements": "O Si Si O Si Si O O O O O O O O Si Si O Si O O Si O Si O O O O O O O O O Si Si Si Si O Si O O O O O O O O O Si Si Si O O Si O Si Si Si O O Si O Si O O O O O O O O Si O O O O Hf O Hf Hf O O Hf O O Hf O O O O O O O O O Hf O O O O Hf Hf O Hf Hf Hf O O Hf O Hf O O Hf Hf Hf O Hf O Hf Hf O Hf O O O O O O O O O O O O Hf O O Hf O O Hf Hf O O O Ge Gd O O O Ge O O O O O Ge O O Ge O Gd Ge O Ge O O", "tags": "00111101010010011110101010000111100000111001111110000100010111100000100121211221211121122222111212121221122221222221121211111112212111122221121211111111111111111111111", "positions_angstrom": [[3.792, 8.636, 7.574], [7.759, 6.128, 5.841], [9.155, 1.02, 9.217], [5.085, 8.893, 12.44], [10.375, 8.795, 8.738], [2.112, 9.584, 10.728], [2.529, 9.743, 5.644], [4.04, 5.057, 9.759], [0.84, 8.974, 7.448], [9.678, 7.357, 8.86], [9.82, 1.981, 7.976], [0.315, 0.647, 5.956], [2.79, 8.276, 11.384], [5.934, 2.507, 5.55], [5.158, 8.145, 8.315], [5.079, 2.312, 12.05], [8.326, 3.322, 11.41], [3.189, 1.188, 8.963], [4.16, 3.738, 11.95], [5.305, 6.587, 7.932], [0.183, 0.738, 12.048], [7.894, 6.068, 7.452], [4.814, 5.077, 11.176], [7.062, 10.428, 5.504], [6.753, 3.352, 9.173], [6.581, 5.103, 5.392], [7.075, 1.338, 7.702], [5.059, 8.904, 5.267], [7.426, 7.683, 5.432], [5.083, 8.171, 9.934], [1.704, 0.214, 11.824], [5.443, 1.765, 10.622], [7.54, 4.162, 10.276], [0.003, 4.905, 5.979], [1.467, 10.311, 6.729], [2.9, 5.617, 5.774], [6.392, 8.9, 7.572], [5.436, 4.038, 5.858], [4.198, 1.225, 12.862], [4.449, 6.431, 11.933], [7.682, 1.128, 9.891], [0.161, 3.307, 5.826], [8.515, 2.015, 5.653], [8.982, 9.611, 15.131], [0.542, 2.111, 12.966], [10.138, 1.227, 10.595], [2.6, 2.395, 9.861], [7.857, 3.018, 12.901], [6.257, 1.737, 9.092], [7.073, 1.446, 6.084], [10.377, 5.223, 7.578], [4.625, 1.343, 8.282], [3.629, 8.592, 5.938], [8.736, 5.084, 9.739], [6.535, 8.962, 5.933], [9.963, 1.967, 6.356], [4.356, 5.309, 8.197], [9.046, 6.702, 18.852], [9.2, 5.596, 5.258], [0.805, 5.922, 13.758], [3.226, 10.293, 9.837], [4.366, 7.958, 11.377], [9.303, 9.99, 8.7], [1.372, 5.433, 5.306], [4.016, 4.548, 5.186], [2.956, 5.472, 7.399], [5.168, 4.098, 7.473], [2.117, 0.875, 7.803], [0.777, 9.019, 10.059], [3.246, 7.139, 5.366], [9.157, 5.873, 8.431], [6.271, 2.817, 13.021], [4.336, 7.388, 23.814], [0.652, 5.147, 18.041], [0.838, 10.202, 23.769], [7.911, 9.255, 17.024], [0.817, 7.515, 16.672], [0.838, 3.582, 22.279], [4.338, 8.834, 22.292], [2.423, 7.136, 18.72], [6.09, 4.997, 21.797], [4.339, 7.584, 18.354], [7.905, 9.142, 20.25], [5.814, 3.265, 18.291], [4.337, 3.581, 22.281], [9.576, 1.857, 19.141], [0.882, 9.422, 19.891], [6.09, 10.247, 21.807], [0.837, 4.948, 23.754], [7.836, 10.201, 23.768], [7.84, 4.949, 23.754], [2.588, 4.996, 21.798], [7.842, 4.041, 20.086], [3.789, 7.458, 16.391], [2.784, 10.437, 19.599], [7.835, 2.144, 23.81], [1.541, 9.124, 14.694], [7.835, 7.388, 23.812], [8.699, 1.777, 15.826], [6.087, 6.244, 23.384], [1.603, 4.524, 16.506], [4.336, 2.142, 23.812], [0.838, 8.836, 22.294], [9.455, 0.01, 19.655], [10.021, 2.888, 14.656], [2.588, 2.467, 21.996], [9.588, 7.721, 22.002], [7.838, 8.835, 22.292], [9.586, 10.248, 21.812], [5.887, 4.743, 19.662], [6.087, 7.721, 22.001], [2.587, 10.248, 21.809], [9.587, 6.242, 23.384], [9.586, 1.0, 23.393], [2.587, 6.243, 23.384], [9.976, 9.965, 12.783], [9.793, 4.831, 19.656], [0.838, 2.144, 23.808], [0.441, 7.662, 18.635], [6.087, 0.996, 23.39], [4.818, 0.913, 19.175], [2.4, 5.242, 19.679], [4.38, 8.951, 20.111], [7.595, 0.367, 18.533], [0.919, 3.806, 20.223], [4.154, 1.845, 16.797], [3.111, 4.192, 17.868], [9.587, 2.469, 21.998], [4.342, 10.2, 23.766], [4.353, 6.114, 19.777], [4.339, 4.947, 23.754], [7.902, 7.39, 16.378], [4.206, 9.908, 14.942], [9.65, 9.304, 18.009], [6.144, 10.035, 19.731], [9.588, 4.996, 21.796], [6.086, 2.468, 21.997], [7.836, 3.583, 22.279], [2.588, 7.722, 22.002], [4.172, 3.62, 20.142], [4.68, 0.007, 16.73], [2.587, 0.998, 23.391], [6.736, 0.137, 16.048], [0.838, 7.388, 23.813], [6.41, 5.028, 11.086], [4.028, 2.601, 18.45], [1.876, 3.302, 11.552], [10.316, 7.236, 13.641], [1.176, 5.161, 12.411], [0.23, 4.838, 14.858], [2.23, 7.778, 15.683], [0.899, 2.795, 16.133], [3.234, 9.575, 17.831], [2.166, 6.277, 14.68], [8.484, 4.02, 13.972], [5.923, 8.995, 17.899], [7.885, 0.579, 14.668], [2.493, 1.721, 18.997], [8.641, 1.619, 13.36], [5.008, 10.264, 13.462], [8.549, 4.543, 17.487], [7.916, 2.483, 17.869], [10.377, 8.917, 14.127], [0.644, 6.366, 20.214], [7.916, 6.153, 17.575], [6.722, 0.05, 13.469], [6.275, 6.206, 18.251]]}, "structure_after_r2SCAN": {"cell_angstrom": [10.5, 10.5, 29.0], "elements": "O Si Si O Si Si O O O O O O O O Si Si O Si O O Si O Si O O O O O O O O O Si Si Si Si O Si O O O O O O O O O Si Si Si O O Si O Si Si Si O O Si O Si O O O O O O O O Si O O O O Hf O Hf Hf O O Hf O O Hf O O O O O O O O O Hf O O O O Hf Hf O Hf Hf Hf O O Hf O Hf O O Hf Hf Hf O Hf O Hf Hf O Hf O O O O O O O O O O O O Hf O O Hf O O Hf Hf O O O Ge Gd O O O Ge O O O O O Ge O O Ge O Gd Ge O Ge O O", "tags": "00111101010010011110101010000111100000111001111110000100010111100000100121211221211121122222111212121221122221222221121211111112212111122221121211111111111111111111111", "positions_angstrom": [[3.792, 8.636, 7.574], [7.759, 6.128, 5.841], [9.161, 1.033, 9.23], [5.235, 8.836, 12.45], [10.414, 8.784, 8.766], [2.141, 9.622, 10.766], [2.529, 9.743, 5.644], [4.037, 5.058, 9.759], [0.84, 8.974, 7.448], [9.697, 7.351, 8.877], [9.82, 1.981, 7.976], [0.315, 0.647, 5.956], [2.858, 8.395, 11.522], [5.934, 2.507, 5.55], [5.158, 8.145, 8.315], [5.078, 2.308, 12.077], [8.323, 3.376, 11.482], [3.19, 1.201, 8.946], [4.139, 3.723, 11.956], [5.305, 6.587, 7.932], [0.206, 0.817, 12.084], [7.894, 6.068, 7.452], [4.795, 5.071, 11.182], [7.062, 10.428, 5.504], [6.762, 3.362, 9.19], [6.581, 5.103, 5.392], [7.075, 1.338, 7.702], [5.059, 8.904, 5.267], [7.426, 7.683, 5.432], [5.057, 8.179, 9.936], [1.71, 0.278, 11.832], [5.449, 1.78, 10.642], [7.537, 4.171, 10.304], [0.003, 4.905, 5.979], [1.467, 10.311, 6.729], [2.9, 5.617, 5.774], [6.392, 8.9, 7.572], [5.436, 4.038, 5.858], [4.258, 1.177, 12.901], [4.431, 6.431, 11.929], [7.687, 1.143, 9.894], [0.161, 3.307, 5.826], [8.515, 2.015, 5.653], [8.97, 9.56, 15.186], [0.561, 2.207, 12.981], [10.143, 1.295, 10.63], [2.613, 2.456, 9.77], [7.852, 3.075, 12.977], [6.251, 1.752, 9.091], [7.073, 1.446, 6.084], [10.377, 5.223, 7.578], [4.625, 1.343, 8.282], [3.629, 8.592, 5.938], [8.741, 5.07, 9.738], [6.535, 8.962, 5.933], [9.963, 1.967, 6.356], [4.356, 5.309, 8.197], [9.126, 6.475, 18.952], [9.2, 5.596, 5.258], [0.973, 6.041, 13.572], [3.232, 10.336, 9.858], [4.402, 7.964, 11.406], [9.349, 9.99, 8.779], [1.372, 5.433, 5.306], [4.016, 4.548, 5.186], [2.956, 5.472, 7.399], [5.168, 4.098, 7.473], [2.117, 0.875, 7.803], [0.842, 8.99, 10.082], [3.246, 7.139, 5.366], [9.157, 5.873, 8.431], [6.265, 2.846, 13.066], [4.448, 7.132, 23.886], [0.724, 5.042, 18.235], [0.951, 9.946, 23.841], [8.009, 9.101, 17.036], [1.104, 6.87, 16.647], [0.95, 3.326, 22.351], [4.451, 8.578, 22.364], [2.54, 6.932, 18.819], [6.202, 4.741, 21.87], [4.435, 7.371, 18.385], [7.995, 8.89, 20.346], [5.887, 3.078, 18.374], [4.449, 3.325, 22.353], [9.668, 1.519, 19.264], [0.994, 9.164, 19.947], [6.202, 9.991, 21.88], [0.949, 4.692, 23.826], [7.948, 9.945, 23.84], [7.952, 4.692, 23.826], [2.7, 4.74, 21.87], [7.945, 3.802, 20.158], [3.855, 7.26, 16.437], [2.884, 10.17, 19.682], [7.947, 1.888, 23.882], [1.436, 9.163, 15.089], [7.947, 7.132, 23.885], [8.798, 1.745, 15.874], [6.199, 5.988, 23.456], [1.629, 4.552, 16.63], [4.448, 1.886, 23.884], [0.95, 8.579, 22.366], [9.575, -0.33, 19.708], [10.076, 2.973, 14.672], [2.7, 2.211, 22.069], [9.7, 7.465, 22.074], [7.95, 8.579, 22.365], [9.698, 9.992, 21.884], [5.986, 4.543, 19.731], [6.199, 7.465, 22.073], [2.699, 9.992, 21.882], [9.699, 5.986, 23.456], [9.698, 0.744, 23.465], [2.699, 5.987, 23.456], [10.045, 10.076, 12.919], [9.878, 4.646, 19.785], [0.95, 1.888, 23.881], [0.56, 7.336, 18.637], [6.199, 0.74, 23.463], [4.958, 0.696, 19.274], [2.498, 5.044, 19.784], [4.496, 8.704, 20.18], [7.741, 0.054, 18.594], [1.007, 3.604, 20.309], [4.199, 1.638, 16.9], [3.116, 3.993, 17.97], [9.699, 2.213, 22.071], [4.454, 9.944, 23.838], [4.45, 5.887, 19.83], [4.451, 4.691, 23.826], [8.002, 7.218, 16.474], [4.299, 9.79, 14.968], [9.772, 8.974, 18.023], [6.241, 9.792, 19.779], [9.7, 4.74, 21.869], [6.198, 2.212, 22.07], [7.948, 3.327, 22.352], [2.7, 7.466, 22.074], [4.276, 3.409, 20.228], [4.774, -0.175, 16.778], [2.7, 0.742, 23.464], [6.808, 0.096, 16.181], [0.95, 7.132, 23.885], [6.396, 5.031, 11.103], [4.1, 2.394, 18.546], [1.756, 3.401, 11.382], [10.36, 7.283, 13.642], [1.203, 5.366, 12.158], [0.63, 4.823, 14.68], [2.341, 7.679, 15.628], [0.749, 2.902, 16.285], [3.365, 9.353, 17.908], [2.376, 6.635, 14.213], [8.521, 4.077, 14.053], [6.005, 8.794, 17.927], [7.924, 0.595, 14.75], [2.614, 1.472, 19.148], [8.659, 1.686, 13.438], [5.072, 10.21, 13.463], [8.67, 4.345, 17.534], [8.031, 2.253, 17.957], [10.407, 8.943, 14.2], [0.745, 6.198, 20.329], [8.006, 5.948, 17.641], [6.772, 0.058, 13.564], [6.371, 6.002, 18.334]]}, "run_times": ["melt and quench of 2 cells with the learned potential PET-MAD, 64 runs (167 atoms): 2,115 to 6,260 s each on 4 vCPUs (AMD EPYC, Intel Xeon).", "r²SCAN relaxation in VASP, 127 runs (167 atoms): 898 to 16,058 s each on 16 vCPUs (AMD EPYC, Intel Xeon).", "HSE06 single point in VASP, 4 runs (167 atoms): 1,691 to 2,529 s each on 16 vCPUs (AMD EPYC).", "r²SCAN relaxation in VASP, with no result as it passed its time limit: 24,004 s on 16 vCPUs (AMD EPYC)."]}